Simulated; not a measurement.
{"formula": "FrAmTe2", "space_group": "R-3m", "property": "optical response and colour of a metal", "method": {"name": "r²SCAN+rVV10", "program": "dft", "known_error": "In our tests on 21 metals, its reflectance near 633 nm missed the measured one by 4 percentage points in the median, but by 19 to 28 in copper, TiN and AuAl₂, and in an earlier test by 38 in VN."}, "notes": ["The spectrum is that of independent particles, without local fields or spin–orbit coupling. The free electrons' damping isn't calculated, but taken as 0.1 eV. The transitions between bands are smeared by 0.1 eV, and their lifetimes, which would smooth peaks and dips, are left out.", "A reflectance is a flat surface's at normal incidence, and the colour is that of its mirror reflection in daylight. They and ε are means over polarisations. The film is free-standing and has that mean ε, and the sunlight is AM1.5G. The sphere is far smaller than the wavelength, and a value for a range is a mean over photon energy. The dip is the lowest clear local minimum from 390 to 750 nm, and its place is only rough.", "These are the figures of the magnetic order that is given, and can change much with that order. The plasma energy and colour can be far off if the moments are false. Correlation, which makes the electrons of a narrow f band heavier, is left out, so the real plasma energies are probably lower. r²SCAN+rVV10 misplaces the f levels of Am, so the transitions from or to them are unreliable.", "The lowest plasmon is taken as the first energy at which ε₁ rises through zero with an ε₂ under 2, or under 5 if that zero is sharp. The strongest peak of energy loss can lie far higher. Over 8 eV ε₁ often grazes zero, so the plasmon can be many eV wide, and another zero could have counted. Its energy hasn't been tested against measurement.", "The remaining notes are on the crystal's structure and ground state.", "Nearly all the compounds of Am and Fr from which the hull is built are copies of like elements' compounds, so a missing competing phase is likelier than usual.", "A partly filled 5f shell has several states in r²SCAN, and a calculation can end in one that is up to 0.1 eV per atom above the lowest, with another gap and another ranking of the magnetic orders. In our tests, r²SCAN's volumes for metals with moments on americium ran from 4 to 15% too large. In our tests against measurement, r²SCAN bound trivalent americium too weakly, by about 0.8 eV for each Am atom, and tetravalent by 0.4. So it can make americium divalent where it really isn't.", "The ground state's moments on americium are the spins alone, without the orbital moments that spin–orbit coupling brings. In trivalent americium, the usual kind, the orbital moment cancels the spin, so americium may really have no moment.", "DFT can miss strong correlation in the 5f bands of americium, so the real states at the Fermi level may be quite different.", "r²SCAN+rVV10 can give a metal moments that are too large, or that the real one lacks, and can choose the wrong order."], "caution": "The crystal's structure or ground state is in some doubt; see the notes after the results.", "structure": {"cell": {"a": 4.652, "c": 26.778}, "sites": [["Fr", "3a", 0, 0, 0], ["Am", "3b", 0, 0, 0.5], ["Te", "6c", 0, 0, 0.2289]], "relaxed_in": "r²SCAN+rVV10", "starting_structure": "a guess, made by putting other elements into another crystal's structure, with its cell estimated from like compounds, by learned potentials and a fit to DFT's volumes"}, "values": {"unscreened_plasma_energy_of_free_electrons_eV": 1.6, "least_unscreened_plasma_energy_over_polarisations_eV": 0.6, "polarisation_of_plasmon_and_onset": "across c", "lowest_plasmon_eV": 8.99, "interband_onset_eV": null, "reflectance_percent": {"450 nm": 20, "550 nm": 19, "633 nm": 22, "650 nm": 22}, "permittivity_at_633_nm": {"ε1": 5.6, "ε2": 3.4}, "dip_in_reflectance": {"wavelength_nm": 500, "reflectance_percent": 16}, "interband_ε2": {"0.5 eV": 4.2, "0.75 eV": 1.9, "1 eV": 1.1, "1.25 eV": 1.7, "1.5 eV": 1.5, "2 eV": 3.3, "3 eV": 4.2, "5 eV": 5.6}, "colour_CIELAB": {"L*": 51, "a*": 8, "b*": -1, "C*": 8}, "sunlight_absorbed_by_an_opaque_piece_percent": 79, "daylight_through_a_10_nm_film_percent": 72, "width_of_hyperbolic_range_eV": 0.17, "absorption_of_a_small_sphere_in_water_um2_per_um3": {"400 to 700 nm": 7.2, "700 to 1350 nm": 3.5}, "mean_interband_ε2_from_800_to_2500_nm": 1.9}, "ground_state": {"method": "r²SCAN+rVV10", "program": "dft", "energy_above_hull_meV_per_atom": 14, "magnetic_order": "ferromagnetic", "kind_of_order_is_decided_in_this_method": false}, "notes_on_the_results": {"notes": ["The free electrons' plasma energy is 1.60 eV (1.9 across c and 0.6 along c). The plasmon is given for light polarised across c, where the crystal conducts best. That polarisation's ε₁ first rises through zero at 0.83 eV, but with an ε₂ of 2.7 that is too damped to count as a plasmon. With such a loss a zero counts only if its width is under a fifth of its energy, and this one's width is 0.28 eV, which depends on the assumed damping. The lowest zero that is sharp, or has little loss, is the plasmon at 8.99 eV.", "Up to 8 eV, the mean ε₂ of the transitions between bands has local peaks of 3.3 at 2.0 eV, 4.2 at 3.2 eV, 6.2 at 4.3 eV and 7.0 at 6.3 eV. For light polarised across c, the ε₂ of the transitions between bands is already over 1 at 0.3 eV, the lowest energy that is looked at, so no onset is given. A clear window, in which it stays under 1 just above the plasmon, is looked for only where the plasmon lies under 5 eV.", "Between 0.5 and 5 eV, a small sphere of it in water absorbs with its most prominent peak at 0.73 eV, where its cross-section for each volume is 13 μm² per μm³ and ε is −2.3 + 3.7i for the polarisation that absorbs most. By 5 eV that cross-section has risen further, to 36. The sphere's plasmon needs ε₁ near −3.5 and a small ε₂.", "From 0.34 eV to 0.51 eV the crystal is hyperbolic: ε₁ is negative for one polarisation and positive for another, and in both larger in size than ε₂. The loss matters least at 0.44 eV, where ε is −13 + 11i across c and 5.1 + 1.8i along c. Its lower end is set by the negative ε₁, and just beyond it ε is −22 + 22i across c. Its upper end is set by the negative ε₁, and just beyond it ε is −7.8 + 8.0i across c.", "The remaining notes are on the crystal's structure and ground state.", "The magnetic order is undecided, since the lowest states are too close to rank with confidence."]}, "run_times": {"this_property": ["r²SCAN+rVV10 single point with independent-particle optics (4 atoms, 1,350 k-points, 57 empty bands, k·p interpolation between the k-points, spin-polarised): 7.0 min on 16 vCPUs (Intel Xeon)."]}}